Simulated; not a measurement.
{"formula": "Na2TiOS2", "space_group": "P2_1/c", "property": "effective masses", "method": {"name": "r²SCAN without spin–orbit coupling or phonons, as the bare bands' conductivity masses, averaged over each edge's carriers at 300 K", "program": "The DFT code and BoltzTraP2 26.3.1"}, "notes": ["A carrier's mass is the harmonic mean over directions.", "The distance to the next band is the least at one k-point, among the states within 0.1 eV of the edge.", "Coordinates of k are in the reciprocal axes of the conventional cell.", "The remaining notes are on the crystal's structure and ground state.", "The gap in r²SCAN is typically 20 to 30% too narrow, by our tests."], "caution": "Some of these results are doubtful; see the notes after them.", "structure": {"cell": {"a": 6.862, "b": 13.588, "c": 5.739, "beta": 113.26}, "sites": [["Na", "4e", 0.1041, 0.1384, 0.0448], ["Na", "4e", 0.2866, 0.5573, 0.1483], ["Ti", "4e", 0.4776, 0.1835, 0.6592], ["O", "4e", 0.4819, 0.7074, 0.1366], ["S", "4e", 0.1372, 0.1434, 0.5574], ["S", "4e", 0.3088, 0.5583, 0.6486]], "relaxed_in": "r²SCAN", "starting_structure": "a calculated one from the Materials Project"}, "values": {"electron_mass_mₑ": 7.1, "electron_masses_by_direction_mₑ": {"at 6° from c": 4.1, "along b": 11, "at 6° from the normal to the bc plane": 12}, "electron_density_of_states_mass_mₑ": 12, "effective_density_of_conduction_states_at_300_K_per_cm3": 1e+21, "conduction_bottom_at": "near k = (0.12, 0, 0.04)", "distance_to_the_next_conduction_band_eV": 0.0, "hole_mass_mₑ": 3.8, "hole_masses_by_direction_mₑ": {"at 13° from [101]": 3.2, "along b": 3.8, "at 2° from [10−1]": 4.5}, "hole_density_of_states_mass_mₑ": 4.0, "effective_density_of_valence_states_at_300_K_per_cm3": 2e+20, "valence_top_at": "zone-boundary point k = (0.5, 0, 0)", "distance_to_the_next_valence_band_eV": 0.0}, "ground_state": {"method": "r²SCAN", "program": "dft", "energy_above_hull_meV_per_atom": 0, "magnetic_order": "none"}, "notes_on_the_results": {"notes": ["The conduction band comes within 0.02 eV of its bottom at the zone-boundary point k = (0.5, 0, 0) too."], "on_the_method": {"known_error": "We have no test on bands as narrow as its electrons' and holes', whose masses depend strongly on the functional, and whose real carriers often hop as small polarons."}}, "run_times": {"this_property": ["r²SCAN single point with band energies, 5 runs (24 atoms, 24 k-points): from 14 s (bands at 44 k-points) to 49 s (bands at 320 k-points) on 16 vCPUs (AMD EPYC), summing to 3.0 min.", "r²SCAN single point with band energies (24 atoms, 24 k-points, bands at 1 k-point): 9 s on 4 vCPUs (AMD EPYC).", "BoltzTraP2, band interpolation and Boltzmann transport (24 atoms, 16 bands, 561 irreducible k-points): 8 s on 4 vCPUs (AMD EPYC).", "Together these used 48 vCPU-minutes."]}}